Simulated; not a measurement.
{"formula": "Ce2PuO4Te", "space_group": "P4/mmm", "property": "plasma frequency and Fermi velocity", "method": {"name": "r²SCAN+U (U = 1 eV on Ce and 1 eV on Pu)", "program": "The DFT code and BoltzTraP2 26.3.1", "known_error": "In our tests on 28 metals, its plasma frequencies missed the measured ones by 13% in the median and were mostly too high, most of all in the magnets Fe and FeSn, at 1.7 and 2.6 times the measured."}, "notes": ["BoltzTraP2 interpolated the bands from 1023 irreducible k-points. The sums over the Fermi surface are at 300 K, without spin–orbit coupling, averaged over magnetic domains. The plasma frequency is Drude's, unscreened. All electrons are taken to have one mean free path λ, which isn't calculated. Correlations that make electrons heavier are left out.", "In reality an actinide's 5f bands are much changed by spin–orbit coupling and by correlation, which are left out, so these figures are only a rough guide wherever those bands reach the Fermi level.", "These figures depend on the U, and this method can leave a real Mott insulator metallic.", "These are the figures of the magnetic order that is given, and can change much with that order.", "Where Ce's 4f states lie at the Fermi level, their correlation can make the real velocity and plasma frequency far lower.", "The remaining notes are on the crystal's structure and ground state.", "r²SCAN+U can choose the wrong magnetic order, or give one to a crystal that really has none."], "caution": "Some of these results are doubtful; see the notes after them.", "structure": {"cell": {"a": 3.979, "c": 9.238}, "sites": [["Ce", "2g", 0, 0, 0.2736], ["Pu", "1c", 0.5, 0.5, 0], ["O", "4i", 0, 0.5, 0.1461], ["Te", "1d", 0.5, 0.5, 0.5]], "relaxed_in": "r²SCAN+U (U = 1 eV on Ce and 1 eV on Pu)", "starting_structure": "a calculated one from the Alexandria database"}, "values": {"plasma_frequency_eV": 0.42, "rms_fermi_velocity_1e5_m_per_s": 0.71, "resistivity_times_mean_free_path_1e-16_ohm_m2": 230, "lowest_plasma_frequency_eV": 0.32, "highest_plasma_frequency_eV": 0.57, "resistivity_times_mean_free_path_along_best_axis_1e-16_ohm_m2": 140, "resistivity_times_mean_free_path_along_worst_axis_1e-16_ohm_m2": 339, "spin_polarisation_of_current_percent": 100}, "ground_state": {"method": "r²SCAN+U", "program": "dft", "energy_above_hull_meV_per_atom": 15, "magnetic_order": "ferromagnetic", "kind_of_order_is_decided_in_this_method": false}, "notes_on_the_results": {"notes": ["The plasma frequency is 0.32 eV in the ab plane and 0.57 along c, with a root mean square of 0.42.", "The resistivity times λ is 339 × 10⁻¹⁶ Ω m² in the ab plane and 140 along c, with a harmonic mean of 230.", "The mean plasma frequency is 0.42 eV for the majority spin and 0.00 eV for the minority spin, which add in squares. In these sums the two spins have 0.24 and 0.00 states per eV and atom. With one relaxation time, the current's spin polarisation is 100%, in favour of the majority spin.", "A plasma frequency under 0.2 eV may be mostly the k-mesh's noise.", "The remaining notes are on the crystal's structure and ground state.", "The ground state's moments on plutonium are the spins alone, without the orbital moments that spin–orbit coupling brings. The real moments on plutonium, and their order, may be quite different, or they may vanish.", "The magnetic order is undecided, since the lowest states are too close to rank with confidence.", "An order of the f orbitals strains the crystal by up to 0.4% and shifts atoms by up to 0.02 Å, which is averaged out in the structure that is given.", "The crystal comes out as a metal with its U, which suits insulators: a U favours moments, and an order of charges or orbitals that would open a gap can be missed."]}, "run_times": {"this_property": ["r²SCAN+U single point with band energies, 5 runs (8 atoms, 768 k-points, spin-polarised): from 79 s (bands at 397 k-points) to 2.0 min (bands at 320 k-points) on 16 vCPUs, summing to 9.0 min.", "BoltzTraP2, band interpolation and Boltzmann transport, 3 runs (8 atoms, 4 bands): from 4 s (140 irreducible k-points) to 5 s (1,023 irreducible k-points) on 4 vCPUs, summing to 13 s.", "Together these used 2.4 vCPU-hours."]}}